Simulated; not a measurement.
{"formula": "Sr3LaV3O12", "space_group": "Cm", "property": "electric field gradients and quadrupole couplings", "method": {"name": "r²SCAN", "program": "dft", "known_error": "In our tests on 74 crystals, 83 quadrupole couplings of various elements lay typically 10% from the measured ones, and within 25% four times in five, though small ones can be far off."}, "notes": ["The gradients are for atoms at rest. Vzz is the tensor's principal value of largest size. A coupling is the size of eQVzz/h, for the isotope's tabulated quadrupole moment Q (Stone, IAEA, INDC(NDS)-0833, 2021). A site's number counts its element's sites in the structure's order.", "The remaining notes are on the crystal's structure and ground state.", "In our tests on thirteen oxides of pentavalent V, the gap in r²SCAN was from 13% narrower than the measured one to 30% wider, and more often wider."], "caution": "Some of these results are doubtful; see the notes after them.", "structure": {"cell": {"a": 21.058, "b": 5.577, "c": 9.244, "beta": 94.55}, "sites": [["Sr", "2a", 0, 0, 0], ["Sr", "2a", 0.0628, 0, 0.6597], ["Sr", "2a", 0.1967, 0, 0.0028], ["Sr", "2a", 0.3993, 0, -0.0028], ["Sr", "2a", 0.5385, 0, 0.3138], ["Sr", "2a", 0.8704, 0, 0.6516], ["La", "2a", 0.3209, 0, 0.3337], ["La", "2a", 0.6766, 0, 0.6408], ["V", "2a", 0.1372, 0, 0.3464], ["V", "2a", 0.2644, 0, 0.6629], ["V", "2a", 0.467, 0, 0.6663], ["V", "2a", 0.5957, 0, 0.9784], ["V", "2a", 0.8033, 0, 0.0053], ["V", "2a", 0.9274, 0, 0.3204], ["O", "2a", 0.0803, 0, 0.2069], ["O", "2a", 0.1892, 0, 0.7183], ["O", "2a", 0.2101, 0, 0.2803], ["O", "2a", 0.3194, 0, 0.8032], ["O", "2a", 0.4041, 0, 0.5336], ["O", "2a", 0.5203, 0, 0.0398], ["O", "2a", 0.5402, 0, 0.5999], ["O", "2a", 0.6475, 0, 0.1236], ["O", "2a", 0.7448, 0, 0.8631], ["O", "2a", 0.8522, 0, 0.3746], ["O", "2a", 0.8766, 0, 0.9388], ["O", "2a", 0.9771, 0, 0.4734], ["O", "4b", 0.1057, 0.2488, 0.8747], ["O", "4b", 0.125, 0.2415, 0.4562], ["O", "4b", 0.2712, 0.2495, 0.5573], ["O", "4b", 0.2993, 0.2415, 0.104], ["O", "4b", 0.4391, 0.2498, 0.2179], ["O", "4b", 0.4617, 0.2473, 0.7731]], "relaxed_in": "r²SCAN", "starting_structure": "a calculated one from the Materials Project"}, "values": {"sites": {"Sr1": {"Vzz_1e21_V_per_m2": -8.59, "asymmetry": 0.18, "isotope": "87Sr", "quadrupole_coupling_size_MHz": 63.3, "highest_NQR_line_MHz": 10.5}, "Sr2": {"Vzz_1e21_V_per_m2": -10.1, "asymmetry": 0.11, "isotope": "87Sr", "quadrupole_coupling_size_MHz": 74.1, "highest_NQR_line_MHz": 12.3}, "Sr3": {"Vzz_1e21_V_per_m2": -12.1, "asymmetry": 0.01, "isotope": "87Sr", "quadrupole_coupling_size_MHz": 89.5, "highest_NQR_line_MHz": 14.9}, "Sr4": {"Vzz_1e21_V_per_m2": -11.5, "asymmetry": 0.21, "isotope": "87Sr", "quadrupole_coupling_size_MHz": 84.9, "highest_NQR_line_MHz": 14.1}, "Sr5": {"Vzz_1e21_V_per_m2": -12.1, "asymmetry": 0.13, "isotope": "87Sr", "quadrupole_coupling_size_MHz": 89.3, "highest_NQR_line_MHz": 14.9}, "Sr6": {"Vzz_1e21_V_per_m2": -11.8, "asymmetry": 0.09, "isotope": "87Sr", "quadrupole_coupling_size_MHz": 86.8, "highest_NQR_line_MHz": 14.5}, "La1": {"Vzz_1e21_V_per_m2": -22.1, "asymmetry": 0.04, "isotope": "139La", "quadrupole_coupling_size_MHz": 110, "highest_NQR_line_MHz": 23.6}, "La2": {"Vzz_1e21_V_per_m2": -20.3, "asymmetry": 0.3, "isotope": "139La", "quadrupole_coupling_size_MHz": 101, "highest_NQR_line_MHz": 21.5}, "V1": {"Vzz_1e21_V_per_m2": -2.66, "asymmetry": 0.93, "Vzz_axis": "at 88° to its shortest bond (to O)", "isotope": "51V", "quadrupole_coupling_size_MHz": 3.34, "highest_NQR_line_MHz": 0.65}, "V2": {"Vzz_1e21_V_per_m2": -2.94, "asymmetry": 0.37, "Vzz_axis": "towards a neighbouring O", "isotope": "51V", "quadrupole_coupling_size_MHz": 3.7, "highest_NQR_line_MHz": 0.781}, "V3": {"Vzz_1e21_V_per_m2": -1.88, "asymmetry": 0.07, "Vzz_axis": "at 38° to its shortest bond (to O)", "isotope": "51V", "quadrupole_coupling_size_MHz": 2.37, "highest_NQR_line_MHz": 0.508}, "V4": {"Vzz_1e21_V_per_m2": -1.62, "asymmetry": 0.4, "Vzz_axis": "at 20° to its shortest bond (to O)", "isotope": "51V", "quadrupole_coupling_size_MHz": 2.03, "highest_NQR_line_MHz": 0.428}, "V5": {"Vzz_1e21_V_per_m2": 2.14, "asymmetry": 0.77, "Vzz_axis": "at 21° to its shortest bond (to O)", "isotope": "51V", "quadrupole_coupling_size_MHz": 2.7, "highest_NQR_line_MHz": 0.541}, "V6": {"Vzz_1e21_V_per_m2": -1.52, "asymmetry": 0.32, "Vzz_axis": "along c", "isotope": "51V", "quadrupole_coupling_size_MHz": 1.91, "highest_NQR_line_MHz": 0.406}, "O1": {"Vzz_1e21_V_per_m2": -0.87, "asymmetry": 0.96, "isotope": "17O", "quadrupole_coupling_size_MHz": 0.537, "highest_NQR_line_MHz": 0.143}, "O2": {"Vzz_1e21_V_per_m2": -2.79, "asymmetry": 0.57, "isotope": "17O", "quadrupole_coupling_size_MHz": 1.73, "highest_NQR_line_MHz": 0.491}, "O3": {"Vzz_1e21_V_per_m2": 2.04, "asymmetry": 0.07, "isotope": "17O", "quadrupole_coupling_size_MHz": 1.26, "highest_NQR_line_MHz": 0.379}, "O4": {"Vzz_1e21_V_per_m2": 0.42, "asymmetry": 0.27, "isotope": "17O", "quadrupole_coupling_size_MHz": 0.257, "highest_NQR_line_MHz": 0.076}, "O5": {"Vzz_1e21_V_per_m2": 1.84, "asymmetry": 0.6, "isotope": "17O", "quadrupole_coupling_size_MHz": 1.14, "highest_NQR_line_MHz": 0.322}, "O6": {"Vzz_1e21_V_per_m2": -2.87, "asymmetry": 0.07, "isotope": "17O", "quadrupole_coupling_size_MHz": 1.78, "highest_NQR_line_MHz": 0.533}, "O7": {"Vzz_1e21_V_per_m2": 1.65, "asymmetry": 0.74, "isotope": "17O", "quadrupole_coupling_size_MHz": 1.02, "highest_NQR_line_MHz": 0.281}, "O8": {"Vzz_1e21_V_per_m2": -0.41, "asymmetry": 0.65, "isotope": "17O", "quadrupole_coupling_size_MHz": 0.253, "highest_NQR_line_MHz": 0.071}, "O9": {"Vzz_1e21_V_per_m2": 1.86, "asymmetry": 0.1, "isotope": "17O", "quadrupole_coupling_size_MHz": 1.15, "highest_NQR_line_MHz": 0.344}, "O10": {"Vzz_1e21_V_per_m2": -2.34, "asymmetry": 0.73, "isotope": "17O", "quadrupole_coupling_size_MHz": 1.45, "highest_NQR_line_MHz": 0.4}, "O11": {"Vzz_1e21_V_per_m2": 1.5, "asymmetry": 0.58, "isotope": "17O", "quadrupole_coupling_size_MHz": 0.927, "highest_NQR_line_MHz": 0.263}, "O12": {"Vzz_1e21_V_per_m2": 0.79, "asymmetry": 0.32, "isotope": "17O", "quadrupole_coupling_size_MHz": 0.49, "highest_NQR_line_MHz": 0.144}, "O13": {"Vzz_1e21_V_per_m2": -2.75, "asymmetry": 0.38, "isotope": "17O", "quadrupole_coupling_size_MHz": 1.7, "highest_NQR_line_MHz": 0.497}, "O14": {"Vzz_1e21_V_per_m2": 2.19, "asymmetry": 0.38, "isotope": "17O", "quadrupole_coupling_size_MHz": 1.35, "highest_NQR_line_MHz": 0.395}, "O15": {"Vzz_1e21_V_per_m2": -2.45, "asymmetry": 0.66, "isotope": "17O", "quadrupole_coupling_size_MHz": 1.52, "highest_NQR_line_MHz": 0.425}, "O16": {"Vzz_1e21_V_per_m2": 2.21, "asymmetry": 0.4, "isotope": "17O", "quadrupole_coupling_size_MHz": 1.37, "highest_NQR_line_MHz": 0.399}, "O17": {"Vzz_1e21_V_per_m2": -1.9, "asymmetry": 0.16, "isotope": "17O", "quadrupole_coupling_size_MHz": 1.18, "highest_NQR_line_MHz": 0.351}, "O18": {"Vzz_1e21_V_per_m2": -1.51, "asymmetry": 0.91, "isotope": "17O", "quadrupole_coupling_size_MHz": 0.937, "highest_NQR_line_MHz": 0.251}}}, "ground_state": {"method": "r²SCAN", "program": "dft", "energy_above_hull_meV_per_atom": 33, "magnetic_order": "none"}, "notes_on_the_results": {"notes": ["By Löwdin's projections, V1's d orbitals hold 3.28 electrons, and dxy + dx²−y² − (dxz + dyz)/2 − dz² is −0.03, with z along the axis of Vzz; V2's d orbitals hold 3.33 electrons, and dxy + dx²−y² − (dxz + dyz)/2 − dz² is −0.07, with z along the axis of Vzz; V5's d orbitals hold 3.28 electrons, and dxy + dx²−y² − (dxz + dyz)/2 − dz² is +0.01, with z along the axis of Vzz. These counts move charge from anions to cations, so they compare only between sites with like neighbours, and to about 0.03 electron. A positive imbalance makes Vzz more positive, but uneven p orbitals, which aren't counted, often outweigh it.", "Where the asymmetry is near 1, Vzz's sign and axis say little."]}, "run_times": {"this_property": ["r²SCAN single point with electric field gradients (38 atoms, 80 k-points): 42 s on 16 vCPUs (AMD EPYC).", "r²SCAN single point (38 atoms, 80 k-points): 59 s on 16 vCPUs (AMD EPYC).", "Together these used 27 vCPU-minutes."]}}